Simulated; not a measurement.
{"material": "amorphous Sc₀.₇Ta₀.₃O₁.₈ on GaN", "family": "amorphous insulators on GaN and silicon carbide", "design": {"channel": "GaN", "host": "Sc", "guest": "Ta", "share": 0.3, "nitrogen": 0}, "what": "one periodic stack of amorphous Sc₀.₇Ta₀.₃O₁.₈ and GaN(0001), with two interfaces", "formula": "Ga120Sc28Ta12H18N120O81", "method": "Quenched from the melt with the learned potential PET-MAD, and partly relaxed in r²SCAN with the channel's inner planes held. The barriers use this stack's line-up, HSE06 edges for the channel, and dielectric-dependent PBE0 edges for the vibrating glass. The channel is two mirrored halves, whose backs are capped with hydrogen and face each other across a gap.", "check_against_measurements": {"summary": "Barriers for holes were compared with 18 photoemission values from three groups, mostly of simple oxides on GaN. A change of insulator within one group's values was 0.63 eV off, against 1.03 eV for predicting no change, but among the metal oxides alone it was hardly better than predicting no change. Barriers for electrons failed the same check (1.6 eV off, no better than no change), and oxynitrides, the interface's own dipole and the other properties are unchecked.", "properties": {"barrier for holes": {"bar": "missed, with an error in a change of 0.63 eV, where 0.5 was allowed and predicting no change gives 1.03", "least_change_taken_as_resolved": "0.65 eV"}}, "failed": {"barrier for electrons": "an error in a change of 1.63 eV, against a bar of 0.50 and 1.60 for predicting no change"}}, "known_limit": "Against 12 measured cases on GaN and SiC, ten of this method's conduction edges were within about 0.8 eV, as often high as low. MgO's was about 3 eV too low, and that of an oxide of Al and Ti 1.5 eV too high. So a change in the barrier for electrons between insulators was no better than predicting none.", "caveats": ["By our own rule, a cell is partly crystallised if its cations' strongest Bragg peak is over half a perfect crystal's. Glassy ones have 0.15 to 0.4 of it, and some lie between.", "The hybrid's gaps of these glasses can miss those of real films by about 2 eV either way. Silica's is 9.9 eV against a measured 8.9 (Afanas'ev and Stesmans, 2000), and MgO's barriers on GaN are 2.3 eV for holes and 0.1 for electrons, against a measured 1.2 and 2.8 (Supardan and colleagues, 2019)."], "quench_ps": 13.8, "partly_crystallised": false, "strongest_bragg_peak_of_the_cations": 0.285, "barriers_ev": {"electrons": 1.132, "holes": 1.559}, "r2scan_gap_at_one_k_point_ev": 2.378, "largest_force_left_ev_angstrom": 0.13, "structure_from_learned_potential": {"lattice_angstrom": [[9.567, 5.524, 0.0], [-9.567, 5.524, 0.0], [0.0, 0.0, 46.889]], "sites_fractional": [["Ga", 0.0006, 0.5043, 0.5987], ["Ga", 0.1673, 0.8387, 0.5988], ["Ga", 0.0007, 0.0047, 0.5985], ["Ga", 0.1699, 0.3404, 0.6006], ["Ga", 0.335, 0.6696, 0.5977], ["Ga", 0.3326, 0.1703, 0.5974], ["Ga", 0.4998, 0.5052, 0.5973], ["Ga", 0.6657, 0.8379, 0.5993], ["Ga", 0.5009, 0.0019, 0.5977], ["Ga", 0.667, 0.3368, 0.5984], ["Ga", 0.8312, 0.6691, 0.5982], ["Ga", 0.8356, 0.1721, 0.599], ["N", 0.1676, 0.6723, 0.5854], ["N", 0.3338, 0.0031, 0.5847], ["N", 0.1656, 0.1721, 0.5851], ["N", 0.3322, 0.5021, 0.5843], ["N", 0.5005, 0.835, 0.5841], ["N", 0.4997, 0.3362, 0.5849], ["N", 0.6658, 0.6721, 0.5842], ["N", 0.8338, 0.0038, 0.5854], ["N", 0.6679, 0.17, 0.585], ["N", 0.8344, 0.5041, 0.5845], ["N", 0.0003, 0.8371, 0.5853], ["N", 0.0037, 0.339, 0.5851], ["Ga", 0.1667, 0.6673, 0.5434], ["Ga", 0.3334, 0.0, 0.5431], ["Ga", 0.1661, 0.1678, 0.5433], ["Ga", 0.3325, 0.4996, 0.543], ["Ga", 0.5004, 0.8332, 0.5429], ["Ga", 0.5002, 0.3337, 0.5431], ["Ga", 0.6665, 0.6677, 0.543], ["Ga", 0.8331, 0.0004, 0.5435], ["Ga", 0.6672, 0.1672, 0.5433], ["Ga", 0.8338, 0.5006, 0.5431], ["Ga", 0.0001, 0.8338, 0.5433], ["Ga", 0.0011, 0.3341, 0.5436], ["N", 0.0, 0.5, 0.5293], ["N", 0.1667, 0.8333, 0.5293], ["N", 0.0, 0.0, 0.5293], ["N", 0.1667, 0.3333, 0.5293], ["N", 0.3333, 0.6667, 0.5293], ["N", 0.3333, 0.1667, 0.5293], ["N", 0.5, 0.5, 0.5293], ["N", 0.6667, 0.8333, 0.5293], ["N", 0.5, 0.0, 0.5293], ["N", 0.6667, 0.3333, 0.5293], ["N", 0.8333, 0.6667, 0.5293], ["N", 0.8333, 0.1667, 0.5293], ["Ga", 0.0, 0.5, 0.4876], ["Ga", 0.1667, 0.8333, 0.4876], ["Ga", 0.0, 0.0, 0.4876], ["Ga", 0.1667, 0.3333, 0.4876], ["Ga", 0.3333, 0.6667, 0.4876], ["Ga", 0.3333, 0.1667, 0.4876], ["Ga", 0.5, 0.5, 0.4876], ["Ga", 0.6667, 0.8333, 0.4876], ["Ga", 0.5, 0.0, 0.4876], ["Ga", 0.6667, 0.3333, 0.4876], ["Ga", 0.8333, 0.6667, 0.4876], ["Ga", 0.8333, 0.1667, 0.4876], ["N", 0.1667, 0.6667, 0.4739], ["N", 0.3333, 1.0, 0.4739], ["N", 0.1667, 0.1667, 0.4739], ["N", 0.3333, 0.5, 0.4739], ["N", 0.5, 0.8333, 0.4739], ["N", 0.5, 0.3333, 0.4739], ["N", 0.6667, 0.6667, 0.4739], ["N", 0.8333, 1.0, 0.4739], ["N", 0.6667, 0.1667, 0.4739], ["N", 0.8333, 0.5, 0.4739], ["N", 0.0, 0.8333, 0.4739], ["N", 1.0, 0.3333, 0.4739], ["Ga", 0.1667, 0.6667, 0.4322], ["Ga", 0.3333, 1.0, 0.4322], ["Ga", 0.1667, 0.1667, 0.4322], ["Ga", 0.3333, 0.5, 0.4322], ["Ga", 0.5, 0.8333, 0.4322], ["Ga", 0.5, 0.3333, 0.4322], ["Ga", 0.6667, 0.6667, 0.4322], ["Ga", 0.8333, 1.0, 0.4322], ["Ga", 0.6667, 0.1667, 0.4322], ["Ga", 0.8333, 0.5, 0.4322], ["Ga", 0.0, 0.8333, 0.4322], ["Ga", 1.0, 0.3333, 0.4322], ["N", 0.0, 0.5, 0.4186], ["N", 0.1667, 0.8333, 0.4186], ["N", 0.0, 0.0, 0.4186], ["N", 0.1667, 0.3333, 0.4186], ["N", 0.3333, 0.6667, 0.4186], ["N", 0.3333, 0.1667, 0.4186], ["N", 0.5, 0.5, 0.4186], ["N", 0.6667, 0.8333, 0.4186], ["N", 0.5, 0.0, 0.4186], ["N", 0.6667, 0.3333, 0.4186], ["N", 0.8333, 0.6667, 0.4186], ["N", 0.8333, 0.1667, 0.4186], ["Ga", 0.0, 0.5, 0.3768], ["Ga", 0.1667, 0.8333, 0.3768], ["Ga", 0.0, 0.0, 0.3768], ["Ga", 0.1667, 0.3333, 0.3768], ["Ga", 0.3333, 0.6667, 0.3768], ["Ga", 0.3333, 0.1667, 0.3768], ["Ga", 0.5, 0.5, 0.3768], ["Ga", 0.6667, 0.8333, 0.3768], ["Ga", 0.5, 0.0, 0.3768], ["Ga", 0.6667, 0.3333, 0.3768], ["Ga", 0.8333, 0.6667, 0.3768], ["Ga", 0.8333, 0.1667, 0.3768], ["N", 0.1667, 0.6667, 0.3632], ["N", 0.3333, 1.0, 0.3632], ["N", 0.1667, 0.1667, 0.3632], ["N", 0.3333, 0.5, 0.3632], ["N", 0.5, 0.8333, 0.3632], ["N", 0.5, 0.3333, 0.3632], ["N", 0.6667, 0.6667, 0.3632], ["N", 0.8333, 1.0, 0.3632], ["N", 0.6667, 0.1667, 0.3632], ["N", 0.8333, 0.5, 0.3632], ["N", 0.0, 0.8333, 0.3632], ["N", 1.0, 0.3333, 0.3632], ["H", 0.3333, 1.0, 0.3414], ["H", 0.1667, 0.1667, 0.3414], ["H", 0.3333, 0.5, 0.3414], ["H", 0.5, 0.8333, 0.3414], ["H", 0.6667, 0.6667, 0.3414], ["H", 0.6667, 0.1667, 0.3414], ["H", 0.8333, 0.5, 0.3414], ["H", 0.0, 0.8333, 0.3414], ["H", 1.0, 0.3333, 0.3414], ["Ga", 0.9977, 0.4953, 0.9999], ["Ga", 0.1653, 0.8274, 0.9999], ["Ga", 0.0033, 0.9939, 0.9979], ["Ga", 0.1676, 0.3298, 0.0004], ["Ga", 0.3345, 0.6642, 0.9998], ["Ga", 0.3353, 0.1657, 0.0023], ["Ga", 0.4981, 0.4976, 0.9991], ["Ga", 0.6692, 0.8322, 0.9996], ["Ga", 0.4982, 0.9998, 0.9986], ["Ga", 0.6671, 0.3314, 0.002], ["Ga", 0.8331, 0.6585, 0.999], ["Ga", 0.8317, 0.1607, 0.9993], ["N", 0.1659, 0.6607, 0.0133], ["N", 0.331, 0.9954, 0.0139], ["N", 0.1648, 0.1616, 0.0138], ["N", 0.3325, 0.4976, 0.0137], ["N", 0.5022, 0.8345, 0.0129], ["N", 0.5015, 0.335, 0.0145], ["N", 0.6681, 0.6636, 0.0126], ["N", 0.8374, 0.9957, 0.0126], ["N", 0.6652, 0.1622, 0.0134], ["N", 0.8341, 0.4964, 0.0146], ["N", 0.9981, 0.8271, 0.013], ["N", 0.9996, 0.3298, 0.0134], ["Ga", 0.1666, 0.6657, 0.0551], ["Ga", 0.3333, 0.999, 0.0554], ["Ga", 0.1656, 0.1656, 0.0553], ["Ga", 0.3333, 0.4998, 0.0552], ["Ga", 0.5006, 0.8339, 0.0548], ["Ga", 0.5004, 0.3344, 0.0558], ["Ga", 0.6671, 0.6662, 0.0547], ["Ga", 0.8344, 0.9994, 0.0547], ["Ga", 0.6663, 0.1654, 0.0552], ["Ga", 0.834, 0.5002, 0.0557], ["Ga", 0.9997, 0.8328, 0.0548], ["Ga", 1.0, 0.333, 0.055], ["N", 0.0, 0.5, 0.069], ["N", 0.1667, 0.8333, 0.069], ["N", 0.0, 0.0, 0.069], ["N", 0.1667, 0.3333, 0.069], ["N", 0.3333, 0.6667, 0.069], ["N", 0.3333, 0.1667, 0.069], ["N", 0.5, 0.5, 0.069], ["N", 0.6667, 0.8333, 0.069], ["N", 0.5, 0.0, 0.069], ["N", 0.6667, 0.3333, 0.069], ["N", 0.8333, 0.6667, 0.069], ["N", 0.8333, 0.1667, 0.069], ["Ga", 0.0, 0.5, 0.1108], ["Ga", 0.1667, 0.8333, 0.1108], ["Ga", 0.0, 0.0, 0.1108], ["Ga", 0.1667, 0.3333, 0.1108], ["Ga", 0.3333, 0.6667, 0.1108], ["Ga", 0.3333, 0.1667, 0.1108], ["Ga", 0.5, 0.5, 0.1108], ["Ga", 0.6667, 0.8333, 0.1108], ["Ga", 0.5, 0.0, 0.1108], ["Ga", 0.6667, 0.3333, 0.1108], ["Ga", 0.8333, 0.6667, 0.1108], ["Ga", 0.8333, 0.1667, 0.1108], ["N", 0.1667, 0.6667, 0.1244], ["N", 0.3333, 1.0, 0.1244], ["N", 0.1667, 0.1667, 0.1244], ["N", 0.3333, 0.5, 0.1244], ["N", 0.5, 0.8333, 0.1244], ["N", 0.5, 0.3333, 0.1244], ["N", 0.6667, 0.6667, 0.1244], ["N", 0.8333, 1.0, 0.1244], ["N", 0.6667, 0.1667, 0.1244], ["N", 0.8333, 0.5, 0.1244], ["N", 0.0, 0.8333, 0.1244], ["N", 1.0, 0.3333, 0.1244], ["Ga", 0.1667, 0.6667, 0.1662], ["Ga", 0.3333, 1.0, 0.1662], ["Ga", 0.1667, 0.1667, 0.1662], ["Ga", 0.3333, 0.5, 0.1662], ["Ga", 0.5, 0.8333, 0.1662], ["Ga", 0.5, 0.3333, 0.1662], ["Ga", 0.6667, 0.6667, 0.1662], ["Ga", 0.8333, 1.0, 0.1662], ["Ga", 0.6667, 0.1667, 0.1662], ["Ga", 0.8333, 0.5, 0.1662], ["Ga", 0.0, 0.8333, 0.1662], ["Ga", 1.0, 0.3333, 0.1662], ["N", 0.0, 0.5, 0.1798], ["N", 0.1667, 0.8333, 0.1798], ["N", 0.0, 0.0, 0.1798], ["N", 0.1667, 0.3333, 0.1798], ["N", 0.3333, 0.6667, 0.1798], ["N", 0.3333, 0.1667, 0.1798], ["N", 0.5, 0.5, 0.1798], ["N", 0.6667, 0.8333, 0.1798], ["N", 0.5, 0.0, 0.1798], ["N", 0.6667, 0.3333, 0.1798], ["N", 0.8333, 0.6667, 0.1798], ["N", 0.8333, 0.1667, 0.1798], ["Ga", 0.0, 0.5, 0.2216], ["Ga", 0.1667, 0.8333, 0.2216], ["Ga", 0.0, 0.0, 0.2216], ["Ga", 0.1667, 0.3333, 0.2216], ["Ga", 0.3333, 0.6667, 0.2216], ["Ga", 0.3333, 0.1667, 0.2216], ["Ga", 0.5, 0.5, 0.2216], ["Ga", 0.6667, 0.8333, 0.2216], ["Ga", 0.5, 0.0, 0.2216], ["Ga", 0.6667, 0.3333, 0.2216], ["Ga", 0.8333, 0.6667, 0.2216], ["Ga", 0.8333, 0.1667, 0.2216], ["N", 0.1667, 0.6667, 0.2352], ["N", 0.3333, 1.0, 0.2352], ["N", 0.1667, 0.1667, 0.2352], ["N", 0.3333, 0.5, 0.2352], ["N", 0.5, 0.8333, 0.2352], ["N", 0.5, 0.3333, 0.2352], ["N", 0.6667, 0.6667, 0.2352], ["N", 0.8333, 1.0, 0.2352], ["N", 0.6667, 0.1667, 0.2352], ["N", 0.8333, 0.5, 0.2352], ["N", 0.0, 0.8333, 0.2352], ["N", 1.0, 0.3333, 0.2352], ["H", 0.3333, 1.0, 0.257], ["H", 0.1667, 0.1667, 0.257], ["H", 0.3333, 0.5, 0.257], ["H", 0.5, 0.8333, 0.257], ["H", 0.6667, 0.6667, 0.257], ["H", 0.6667, 0.1667, 0.257], ["H", 0.8333, 0.5, 0.257], ["H", 0.0, 0.8333, 0.257], ["H", 1.0, 0.3333, 0.257], ["O", 0.1406, 0.1385, 0.7427], ["O", 0.4169, 0.9958, 0.7487], ["O", 0.7277, 0.6661, 0.6882], ["Sc", 0.7548, 0.8026, 0.7755], ["O", 0.875, 0.2236, 0.7956], ["O", 0.3555, 0.686, 0.9604], ["Ta", 0.1696, 0.0043, 0.6605], ["Sc", 0.492, 0.1885, 0.9375], ["O", 0.0825, 0.6749, 0.6982], ["Sc", 0.0054, 0.1956, 0.6632], ["Ta", 0.9842, 0.9805, 0.7202], ["O", 0.1608, 0.8028, 0.9607], ["Sc", 0.9869, 0.2992, 0.9418], ["Sc", 0.0143, 0.1653, 0.776], ["O", 0.4715, 0.0113, 0.9591], ["O", 0.4457, 0.1948, 0.8546], ["O", 0.6255, 0.0091, 0.6917], ["Sc", 0.7043, 0.2065, 0.891], ["Ta", 0.5222, 0.8749, 0.6648], ["Sc", 0.0083, 0.8, 0.9359], ["O", 0.2957, 0.1376, 0.6361], ["O", 0.1963, 0.8679, 0.9073], ["O", 0.8519, 0.8038, 0.737], ["Sc", 0.7602, 0.6605, 0.8847], ["O", 0.7161, 0.369, 0.7918], ["Sc", 0.8491, 0.6044, 0.8218], ["O", 0.4774, 0.6805, 0.8565], ["O", 0.9351, 0.5455, 0.7438], ["O", 0.8612, 0.2006, 0.6376], ["O", 0.8097, 0.7446, 0.8463], ["O", 0.6779, 0.3545, 0.6373], ["Ta", 0.8917, 0.3885, 0.7726], ["O", 0.8682, 0.0065, 0.6914], ["Sc", 0.2567, 0.0687, 0.769], ["O", 0.3293, 0.4067, 0.8258], ["O", 0.2081, 0.5206, 0.687], ["O", 0.6499, 0.3387, 0.9106], ["O", 0.8828, 0.0559, 0.744], ["O", 0.6676, 0.8576, 0.6392], ["O", 0.0035, 0.5152, 0.6384], ["O", 0.4896, 0.5076, 0.6366], ["O", 0.0327, 0.7365, 0.8399], ["O", 0.5784, 0.096, 0.7995], ["O", 0.8799, 0.347, 0.912], ["O", 0.7867, 0.4668, 0.6868], ["Ta", 0.3092, 0.0171, 0.8822], ["Ta", 0.7094, 0.0315, 0.8061], ["Sc", 0.2924, 0.2073, 0.8294], ["O", 0.4073, 0.4052, 0.6882], ["O", 0.4285, 0.2103, 0.8001], ["O", 0.4848, 0.5232, 0.9603], ["Ta", 0.4362, 0.6007, 0.8214], ["O", 0.1233, 0.8989, 0.7412], ["Sc", 0.5607, 0.2019, 0.7636], ["O", 0.4928, 0.6914, 0.6793], ["O", 0.0389, 0.9816, 0.9581], ["O", 0.6794, 0.4539, 0.8433], ["O", 0.9672, 0.4651, 0.9599], ["O", 0.9567, 0.0518, 0.8553], ["O", 0.9979, 0.8638, 0.6876], ["O", 0.1595, 0.3116, 0.9609], ["Sc", 0.3936, 0.8416, 0.7742], ["Sc", 0.519, 0.8698, 0.8753], ["O", 0.4934, 0.0544, 0.9], ["O", 0.5884, 0.6461, 0.7972], ["Sc", 0.1867, 0.1646, 0.941], ["O", 0.1835, 0.0198, 0.8536], ["O", 0.0429, 0.3738, 0.755], ["O", 0.139, 0.1013, 0.7996], ["O", 0.0025, 0.0055, 0.6392], ["Sc", 0.0528, 0.7277, 0.7694], ["O", 0.5001, 0.9792, 0.636], ["Ta", 0.3579, 0.5158, 0.665], ["O", 0.2973, 0.0459, 0.6919], ["Ta", 0.5207, 0.6812, 0.9389], ["O", 0.232, 0.8649, 0.7931], ["O", 0.3509, 0.1918, 0.9635], ["O", 0.3455, 0.8243, 0.6823], ["Ta", 0.8997, 0.0248, 0.8922], ["O", 0.8611, 0.9791, 0.7988], ["O", 0.8513, 0.6359, 0.9597], ["Sc", 0.1093, 0.5337, 0.7226], ["O", 0.1849, 0.3524, 0.6408], ["O", 0.0374, 0.1767, 0.9122], ["O", 0.6089, 0.8907, 0.7776], ["O", 0.4137, 0.2286, 0.7445], ["O", 0.9268, 0.2864, 0.6913], ["Sc", 0.2108, 0.7606, 0.8299], ["O", 0.6065, 0.649, 0.9073], ["Sc", 0.8399, 0.36, 0.6596], ["Ta", 0.8157, 0.4581, 0.9353], ["O", 0.7292, 0.0249, 0.8933], ["O", 0.7131, 0.2203, 0.8486], ["O", 0.3317, 0.6618, 0.6372], ["O", 0.6627, 0.821, 0.9596], ["O", 0.2404, 0.7111, 0.746], ["O", 0.6648, 0.3391, 0.9625], ["Sc", 0.9856, 0.9107, 0.8311], ["O", 0.3304, 0.6814, 0.807], ["O", 0.6456, 0.9421, 0.8393], ["O", 0.1307, 0.1364, 0.687], ["O", 0.3535, 0.8855, 0.8579], ["O", 0.8009, 0.6717, 0.6364], ["Sc", 0.3344, 0.8377, 0.9383], ["O", 0.7465, 0.2486, 0.745], ["O", 0.8843, 0.6104, 0.9083], ["O", 0.1585, 0.8436, 0.6399], ["O", 0.4442, 0.7719, 0.9122], ["O", 0.9052, 0.7559, 0.7911], ["O", 0.8972, 0.8605, 0.9035], ["Sc", 0.8832, 0.6492, 0.707], ["Sc", 0.272, 0.875, 0.7167], ["Sc", 0.7917, 0.1298, 0.7156], ["O", 0.3165, 0.1526, 0.9093], ["Sc", 0.8133, 0.8282, 0.6623], ["O", 0.9902, 0.5526, 0.7975], ["Ta", 0.5994, 0.2713, 0.8286], ["Sc", 0.3129, 0.2283, 0.7104], ["O", 0.8349, 0.1554, 0.9607], ["Sc", 0.1716, 0.6682, 0.6607], ["Sc", 0.6558, 0.5051, 0.661]]}, "structure_after_r2scan": {"lattice_angstrom": [[9.567, 5.524, 0.0], [-9.567, 5.524, 0.0], [0.0, 0.0, 46.889]], "sites_fractional": [["Ga", 0.9995, 0.5014, 0.5986], ["Ga", 0.1667, 0.8357, 0.5986], ["Ga", 0.9999, 0.0017, 0.5984], ["Ga", 0.1691, 0.3378, 0.6005], ["Ga", 0.3346, 0.667, 0.5976], ["Ga", 0.3319, 0.1675, 0.5976], ["Ga", 0.4994, 0.5024, 0.5976], ["Ga", 0.6652, 0.8353, 0.5992], ["Ga", 0.5002, 0.9993, 0.5977], ["Ga", 0.6665, 0.3337, 0.5983], ["Ga", 0.8308, 0.6664, 0.598], ["Ga", 0.8352, 0.1694, 0.5987], ["N", 0.1672, 0.6696, 0.5854], ["N", 0.3332, 0.0006, 0.5848], ["N", 0.1652, 0.1696, 0.5851], ["N", 0.3321, 0.4999, 0.5844], ["N", 0.5001, 0.8326, 0.5841], ["N", 0.499, 0.3337, 0.585], ["N", 0.6652, 0.6695, 0.5844], ["N", 0.8334, 0.0011, 0.5853], ["N", 0.6673, 0.1672, 0.5849], ["N", 0.8337, 0.5015, 0.5845], ["N", 0.0001, 0.8348, 0.5852], ["N", 0.0034, 0.3369, 0.585], ["Ga", 0.1666, 0.667, 0.5433], ["Ga", 0.3333, 0.9999, 0.5431], ["Ga", 0.1662, 0.1677, 0.5434], ["Ga", 0.3326, 0.4994, 0.543], ["Ga", 0.5004, 0.833, 0.5429], ["Ga", 0.5001, 0.3335, 0.5431], ["Ga", 0.6664, 0.6675, 0.5431], ["Ga", 0.8331, 0.0001, 0.5434], ["Ga", 0.6671, 0.1669, 0.5432], ["Ga", 0.8336, 0.5003, 0.5431], ["Ga", 1.0, 0.8335, 0.5432], ["Ga", 0.0011, 0.334, 0.5435], ["N", 0.0, 0.5, 0.5293], ["N", 0.1667, 0.8333, 0.5293], ["N", 0.0, 0.0, 0.5293], ["N", 0.1667, 0.3333, 0.5293], ["N", 0.3333, 0.6667, 0.5293], ["N", 0.3333, 0.1667, 0.5293], ["N", 0.5, 0.5, 0.5293], ["N", 0.6667, 0.8333, 0.5293], ["N", 0.5, 0.0, 0.5293], ["N", 0.6667, 0.3333, 0.5293], ["N", 0.8333, 0.6667, 0.5293], ["N", 0.8333, 0.1667, 0.5293], ["Ga", 0.0, 0.5, 0.4876], ["Ga", 0.1667, 0.8333, 0.4876], ["Ga", 0.0, 0.0, 0.4876], ["Ga", 0.1667, 0.3333, 0.4876], ["Ga", 0.3333, 0.6667, 0.4876], ["Ga", 0.3333, 0.1667, 0.4876], ["Ga", 0.5, 0.5, 0.4876], ["Ga", 0.6667, 0.8333, 0.4876], ["Ga", 0.5, 0.0, 0.4876], ["Ga", 0.6667, 0.3333, 0.4876], ["Ga", 0.8333, 0.6667, 0.4876], ["Ga", 0.8333, 0.1667, 0.4876], ["N", 0.1667, 0.6667, 0.4739], ["N", 0.3333, 1.0, 0.4739], ["N", 0.1667, 0.1667, 0.4739], ["N", 0.3333, 0.5, 0.4739], ["N", 0.5, 0.8333, 0.4739], ["N", 0.5, 0.3333, 0.4739], ["N", 0.6667, 0.6667, 0.4739], ["N", 0.8333, 1.0, 0.4739], ["N", 0.6667, 0.1667, 0.4739], ["N", 0.8333, 0.5, 0.4739], ["N", 0.0, 0.8333, 0.4739], ["N", 1.0, 0.3333, 0.4739], ["Ga", 0.1667, 0.6667, 0.4322], ["Ga", 0.3333, 1.0, 0.4322], ["Ga", 0.1667, 0.1667, 0.4322], ["Ga", 0.3333, 0.5, 0.4322], ["Ga", 0.5, 0.8333, 0.4322], ["Ga", 0.5, 0.3333, 0.4322], ["Ga", 0.6667, 0.6667, 0.4322], ["Ga", 0.8333, 1.0, 0.4322], ["Ga", 0.6667, 0.1667, 0.4322], ["Ga", 0.8333, 0.5, 0.4322], ["Ga", 0.0, 0.8333, 0.4322], ["Ga", 1.0, 0.3333, 0.4322], ["N", 0.0, 0.5, 0.4186], ["N", 0.1667, 0.8333, 0.4186], ["N", 0.0, 0.0, 0.4186], ["N", 0.1667, 0.3333, 0.4186], ["N", 0.3333, 0.6667, 0.4186], ["N", 0.3333, 0.1667, 0.4186], ["N", 0.5, 0.5, 0.4186], ["N", 0.6667, 0.8333, 0.4186], ["N", 0.5, 0.0, 0.4186], ["N", 0.6667, 0.3333, 0.4186], ["N", 0.8333, 0.6667, 0.4186], ["N", 0.8333, 0.1667, 0.4186], ["Ga", 0.0, 0.5, 0.3768], ["Ga", 0.1667, 0.8333, 0.3768], ["Ga", 0.0, 0.0, 0.3768], ["Ga", 0.1667, 0.3333, 0.3768], ["Ga", 0.3333, 0.6667, 0.3768], ["Ga", 0.3333, 0.1667, 0.3768], ["Ga", 0.5, 0.5, 0.3768], ["Ga", 0.6667, 0.8333, 0.3768], ["Ga", 0.5, 0.0, 0.3768], ["Ga", 0.6667, 0.3333, 0.3768], ["Ga", 0.8333, 0.6667, 0.3768], ["Ga", 0.8333, 0.1667, 0.3768], ["N", 0.1667, 0.6667, 0.3632], ["N", 0.3333, 1.0, 0.3632], ["N", 0.1667, 0.1667, 0.3632], ["N", 0.3333, 0.5, 0.3632], ["N", 0.5, 0.8333, 0.3632], ["N", 0.5, 0.3333, 0.3632], ["N", 0.6667, 0.6667, 0.3632], ["N", 0.8333, 1.0, 0.3632], ["N", 0.6667, 0.1667, 0.3632], ["N", 0.8333, 0.5, 0.3632], ["N", 0.0, 0.8333, 0.3632], ["N", 1.0, 0.3333, 0.3632], ["H", 0.3333, 1.0, 0.3414], ["H", 0.1667, 0.1667, 0.3414], ["H", 0.3333, 0.5, 0.3414], ["H", 0.5, 0.8333, 0.3414], ["H", 0.6667, 0.6667, 0.3414], ["H", 0.6667, 0.1667, 0.3414], ["H", 0.8333, 0.5, 0.3414], ["H", 0.0, 0.8333, 0.3414], ["H", 1.0, 0.3333, 0.3414], ["Ga", 0.9978, 0.4969, 0.9999], ["Ga", 0.1662, 0.8294, 0.0], ["Ga", 0.0045, 0.9965, 0.9981], ["Ga", 0.1676, 0.332, 0.0005], ["Ga", 0.335, 0.6669, 0.0], ["Ga", 0.3356, 0.1678, 0.0021], ["Ga", 0.4983, 0.4999, 0.9992], ["Ga", 0.6694, 0.8341, 0.0002], ["Ga", 0.4987, 0.0022, 0.9988], ["Ga", 0.6678, 0.3337, 0.002], ["Ga", 0.8339, 0.6609, 0.9992], ["Ga", 0.8321, 0.1626, 0.9995], ["N", 0.166, 0.6624, 0.0133], ["N", 0.3314, 0.9978, 0.0139], ["N", 0.1658, 0.1642, 0.0138], ["N", 0.3329, 0.4997, 0.0137], ["N", 0.5026, 0.8368, 0.0132], ["N", 0.502, 0.337, 0.0143], ["N", 0.6686, 0.6652, 0.0128], ["N", 0.8382, 0.9978, 0.0128], ["N", 0.6658, 0.1646, 0.0135], ["N", 0.8347, 0.4984, 0.0146], ["N", 0.999, 0.8293, 0.0131], ["N", 0.9998, 0.3316, 0.0135], ["Ga", 0.1665, 0.6658, 0.0551], ["Ga", 0.3332, 0.9994, 0.0554], ["Ga", 0.1658, 0.166, 0.0553], ["Ga", 0.3333, 0.5, 0.0552], ["Ga", 0.5005, 0.8344, 0.055], ["Ga", 0.5004, 0.3346, 0.0557], ["Ga", 0.6671, 0.6663, 0.0548], ["Ga", 0.8346, 0.9998, 0.0548], ["Ga", 0.6664, 0.1658, 0.0552], ["Ga", 0.834, 0.5004, 0.0557], ["Ga", 0.9997, 0.833, 0.0548], ["Ga", 1.0, 0.3333, 0.0551], ["N", 0.0, 0.5, 0.069], ["N", 0.1667, 0.8333, 0.069], ["N", 0.0, 0.0, 0.069], ["N", 0.1667, 0.3333, 0.069], ["N", 0.3333, 0.6667, 0.069], ["N", 0.3333, 0.1667, 0.069], ["N", 0.5, 0.5, 0.069], ["N", 0.6667, 0.8333, 0.069], ["N", 0.5, 0.0, 0.069], ["N", 0.6667, 0.3333, 0.069], ["N", 0.8333, 0.6667, 0.069], ["N", 0.8333, 0.1667, 0.069], ["Ga", 0.0, 0.5, 0.1108], ["Ga", 0.1667, 0.8333, 0.1108], ["Ga", 0.0, 0.0, 0.1108], ["Ga", 0.1667, 0.3333, 0.1108], ["Ga", 0.3333, 0.6667, 0.1108], ["Ga", 0.3333, 0.1667, 0.1108], ["Ga", 0.5, 0.5, 0.1108], ["Ga", 0.6667, 0.8333, 0.1108], ["Ga", 0.5, 0.0, 0.1108], ["Ga", 0.6667, 0.3333, 0.1108], ["Ga", 0.8333, 0.6667, 0.1108], ["Ga", 0.8333, 0.1667, 0.1108], ["N", 0.1667, 0.6667, 0.1244], ["N", 0.3333, 1.0, 0.1244], ["N", 0.1667, 0.1667, 0.1244], ["N", 0.3333, 0.5, 0.1244], ["N", 0.5, 0.8333, 0.1244], ["N", 0.5, 0.3333, 0.1244], ["N", 0.6667, 0.6667, 0.1244], ["N", 0.8333, 1.0, 0.1244], ["N", 0.6667, 0.1667, 0.1244], ["N", 0.8333, 0.5, 0.1244], ["N", 0.0, 0.8333, 0.1244], ["N", 1.0, 0.3333, 0.1244], ["Ga", 0.1667, 0.6667, 0.1662], ["Ga", 0.3333, 1.0, 0.1662], ["Ga", 0.1667, 0.1667, 0.1662], ["Ga", 0.3333, 0.5, 0.1662], ["Ga", 0.5, 0.8333, 0.1662], ["Ga", 0.5, 0.3333, 0.1662], ["Ga", 0.6667, 0.6667, 0.1662], ["Ga", 0.8333, 1.0, 0.1662], ["Ga", 0.6667, 0.1667, 0.1662], ["Ga", 0.8333, 0.5, 0.1662], ["Ga", 0.0, 0.8333, 0.1662], ["Ga", 1.0, 0.3333, 0.1662], ["N", 0.0, 0.5, 0.1798], ["N", 0.1667, 0.8333, 0.1798], ["N", 0.0, 0.0, 0.1798], ["N", 0.1667, 0.3333, 0.1798], ["N", 0.3333, 0.6667, 0.1798], ["N", 0.3333, 0.1667, 0.1798], ["N", 0.5, 0.5, 0.1798], ["N", 0.6667, 0.8333, 0.1798], ["N", 0.5, 0.0, 0.1798], ["N", 0.6667, 0.3333, 0.1798], ["N", 0.8333, 0.6667, 0.1798], ["N", 0.8333, 0.1667, 0.1798], ["Ga", 0.0, 0.5, 0.2216], ["Ga", 0.1667, 0.8333, 0.2216], ["Ga", 0.0, 0.0, 0.2216], ["Ga", 0.1667, 0.3333, 0.2216], ["Ga", 0.3333, 0.6667, 0.2216], ["Ga", 0.3333, 0.1667, 0.2216], ["Ga", 0.5, 0.5, 0.2216], ["Ga", 0.6667, 0.8333, 0.2216], ["Ga", 0.5, 0.0, 0.2216], ["Ga", 0.6667, 0.3333, 0.2216], ["Ga", 0.8333, 0.6667, 0.2216], ["Ga", 0.8333, 0.1667, 0.2216], ["N", 0.1667, 0.6667, 0.2352], ["N", 0.3333, 1.0, 0.2352], ["N", 0.1667, 0.1667, 0.2352], ["N", 0.3333, 0.5, 0.2352], ["N", 0.5, 0.8333, 0.2352], ["N", 0.5, 0.3333, 0.2352], ["N", 0.6667, 0.6667, 0.2352], ["N", 0.8333, 1.0, 0.2352], ["N", 0.6667, 0.1667, 0.2352], ["N", 0.8333, 0.5, 0.2352], ["N", 0.0, 0.8333, 0.2352], ["N", 1.0, 0.3333, 0.2352], ["H", 0.3333, 1.0, 0.257], ["H", 0.1667, 0.1667, 0.257], ["H", 0.3333, 0.5, 0.257], ["H", 0.5, 0.8333, 0.257], ["H", 0.6667, 0.6667, 0.257], ["H", 0.6667, 0.1667, 0.257], ["H", 0.8333, 0.5, 0.257], ["H", 0.0, 0.8333, 0.257], ["H", 1.0, 0.3333, 0.257], ["O", 0.1415, 0.1314, 0.7421], ["O", 0.4179, 0.9871, 0.7477], ["O", 0.7275, 0.6591, 0.688], ["Sc", 0.761, 0.8012, 0.7748], ["O", 0.8764, 0.2181, 0.7953], ["O", 0.3579, 0.693, 0.9609], ["Ta", 0.169, 0.9985, 0.6601], ["Sc", 0.4941, 0.1954, 0.9374], ["O", 0.0834, 0.6695, 0.6982], ["Sc", 0.0059, 0.1893, 0.6627], ["Ta", 0.986, 0.9737, 0.7197], ["O", 0.1637, 0.8073, 0.961], ["Sc", 0.9856, 0.3016, 0.9415], ["Sc", 0.017, 0.1622, 0.7754], ["O", 0.4728, 0.0179, 0.9596], ["O", 0.4507, 0.1951, 0.854], ["O", 0.6252, 0.0015, 0.6913], ["Sc", 0.7027, 0.2114, 0.8903], ["Ta", 0.5205, 0.8681, 0.6643], ["Sc", 0.0136, 0.8065, 0.9363], ["O", 0.2965, 0.1341, 0.6363], ["O", 0.2003, 0.8746, 0.9074], ["O", 0.8563, 0.7962, 0.7367], ["Sc", 0.7684, 0.673, 0.8861], ["O", 0.7124, 0.3534, 0.7894], ["Sc", 0.8573, 0.608, 0.8224], ["O", 0.4823, 0.6758, 0.8572], ["O", 0.9352, 0.5389, 0.7435], ["O", 0.8611, 0.1941, 0.6373], ["O", 0.8184, 0.7454, 0.8469], ["O", 0.6786, 0.3478, 0.6371], ["Ta", 0.8911, 0.3818, 0.7717], ["O", 0.8686, 0.999, 0.6913], ["Sc", 0.2581, 0.0624, 0.7685], ["O", 0.3379, 0.4079, 0.8252], ["O", 0.2074, 0.5156, 0.6867], ["O", 0.6522, 0.3481, 0.9105], ["O", 0.8835, 0.046, 0.7442], ["O", 0.6665, 0.8505, 0.6391], ["O", 0.0026, 0.5094, 0.6383], ["O", 0.4907, 0.5016, 0.6369], ["O", 0.0429, 0.7379, 0.8395], ["O", 0.5772, 0.0848, 0.7985], ["O", 0.8781, 0.3496, 0.9119], ["O", 0.7888, 0.461, 0.6866], ["Ta", 0.3142, 0.0229, 0.8822], ["Ta", 0.7129, 0.0264, 0.8056], ["Sc", 0.2983, 0.2077, 0.8286], ["O", 0.4015, 0.4002, 0.6888], ["O", 0.4282, 0.1996, 0.7993], ["O", 0.4853, 0.5277, 0.9605], ["Ta", 0.4456, 0.6015, 0.8214], ["O", 0.1245, 0.892, 0.7412], ["Sc", 0.5621, 0.1908, 0.7617], ["O", 0.4921, 0.6858, 0.6794], ["O", 0.0432, 0.9873, 0.9586], ["O", 0.6863, 0.4446, 0.8405], ["O", 0.9672, 0.4672, 0.96], ["O", 0.9601, 0.054, 0.8546], ["O", 0.9985, 0.8567, 0.6872], ["O", 0.1577, 0.3148, 0.9611], ["Sc", 0.3974, 0.8354, 0.7734], ["Sc", 0.5239, 0.8657, 0.8746], ["O", 0.4958, 0.0648, 0.9015], ["O", 0.6001, 0.6477, 0.7981], ["Sc", 0.1877, 0.1706, 0.9406], ["O", 0.1879, 0.0218, 0.8532], ["O", 0.0449, 0.3675, 0.7549], ["O", 0.1433, 0.1011, 0.7991], ["O", 0.002, 0.9999, 0.6391], ["Sc", 0.057, 0.722, 0.7695], ["O", 0.4988, 0.9744, 0.6359], ["Ta", 0.3571, 0.5104, 0.6649], ["O", 0.2945, 0.0376, 0.6917], ["Ta", 0.522, 0.6873, 0.9395], ["O", 0.238, 0.862, 0.7926], ["O", 0.3509, 0.1964, 0.9634], ["O", 0.3445, 0.8175, 0.6821], ["Ta", 0.9018, 0.0313, 0.8913], ["O", 0.8658, 0.976, 0.799], ["O", 0.854, 0.6406, 0.96], ["Sc", 0.1088, 0.5268, 0.7222], ["O", 0.1844, 0.348, 0.6407], ["O", 0.0372, 0.1822, 0.9118], ["O", 0.6147, 0.8869, 0.7768], ["O", 0.4147, 0.2206, 0.7438], ["O", 0.928, 0.2783, 0.691], ["Sc", 0.2221, 0.7651, 0.83], ["O", 0.6133, 0.6601, 0.9083], ["Sc", 0.84, 0.3524, 0.6594], ["Ta", 0.8175, 0.4634, 0.9352], ["O", 0.7304, 0.0297, 0.8926], ["O", 0.7096, 0.2069, 0.8476], ["O", 0.3327, 0.6582, 0.6372], ["O", 0.6632, 0.8254, 0.9604], ["O", 0.2385, 0.7032, 0.7461], ["O", 0.6673, 0.3436, 0.9625], ["Sc", 0.9915, 0.9135, 0.8303], ["O", 0.3394, 0.6825, 0.8074], ["O", 0.6476, 0.9319, 0.8384], ["O", 0.1296, 0.1288, 0.6869], ["O", 0.3601, 0.8884, 0.8592], ["O", 0.8043, 0.667, 0.6364], ["Sc", 0.3382, 0.8451, 0.9381], ["O", 0.7492, 0.2384, 0.7439], ["O", 0.8906, 0.6186, 0.9087], ["O", 0.1578, 0.8379, 0.6397], ["O", 0.4465, 0.7775, 0.9124], ["O", 0.914, 0.7587, 0.7915], ["O", 0.9017, 0.8703, 0.9041], ["Sc", 0.8843, 0.6432, 0.7069], ["Sc", 0.2707, 0.8672, 0.7163], ["Sc", 0.7929, 0.1194, 0.7149], ["O", 0.3157, 0.1576, 0.9087], ["Sc", 0.8128, 0.8216, 0.6622], ["O", 0.9857, 0.5436, 0.7972], ["Ta", 0.6009, 0.2617, 0.8265], ["Sc", 0.3122, 0.2209, 0.71], ["O", 0.836, 0.1585, 0.9611], ["Sc", 0.1705, 0.6627, 0.6603], ["Sc", 0.6595, 0.5001, 0.6604]]}, "definitions": "The barrier for holes is the channel's valence edge less the insulator's, and that for electrons is the insulator's conduction edge less the channel's. By our own rule, the glass's valence edge passes over one filled level for every 20 anions, which in oxides usually puts it 0.2 to 0.7 eV under the highest, and with nitrogen can put it further. Its conduction edge passes over up to as many empty levels that are spread over fewer than ten atoms.", "run_times": ["r²SCAN and HSE06 on the channel's crystal (4 atoms): 11 s on 16 vCPUs (Intel Xeon).", "melt, quench and vibrations of the glass with PET-MAD, 6 runs (101 atoms): 3,150 to 4,320 s each on 4 vCPUs (AMD EPYC).", "r²SCAN relaxation of the glass in the DFT code, 6 runs (101 atoms): 267 to 1,305 s each on 16 vCPUs (AMD EPYC, Intel Xeon).", "levels of the glass in the DFT code, once with HSE06 and twice with dielectric-dependent PBE0, 6 runs (101 atoms): 251 to 356 s each on 16 vCPUs (AMD EPYC).", "melt and quench of the insulator on the channel with PET-MAD, 10 runs (289 atoms): 816 to 2,379 s each on 16 vCPUs (AMD EPYC, Intel Xeon).", "r²SCAN relaxation of the stack in the DFT code, 10 runs (379 atoms): 328 to 994 s each on 16 vCPUs (AMD EPYC, Intel Xeon)."]}